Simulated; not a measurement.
{"formula": "SrTa2O6", "space_group": "Pnma", "property": "an insulator's quasiparticle gap, as photoemission measures it", "method": {"name": "G₀W₀, starting from the crystal as relaxed in r²SCAN", "program": "dft", "settings": {"start": "PBE"}, "as_run": ["G₀W₀ from PBE, by the DFT code, on the structure that r²SCAN relaxed in the DFT code, with the screening's full dependence on frequency and without spin–orbit coupling or phonons."], "by_quantity": ["band gap, least direct gap: G₀W₀ from PBE"], "in_general": "One step of many-body perturbation theory corrects a starting functional's band edges for screened exchange and correlation. Excitons, phonons and spin–orbit coupling, which usually lower absorption edges, are left out. Started from r²SCAN it averaged 0.1 eV above 24 simple solids' measured gaps, and started from HSE06 0.3, scattering by 0.2. From r²SCAN, shallow filled d levels left gaps too narrow, by 1.4 eV in CuCl and 0.5 in ZnO, probably partly because our basis is incomplete. The DFT code calculates the quasiparticle levels. Our own scripts extrapolate them in plane waves and k-points, interpolate the corrections onto the crystal's denser bands, and for heavy atoms may estimate spin–orbit coupling from its effect in r²SCAN.", "caveats": ["One step of GW depends on its start. From PBE it usually leaves gaps too narrow, most with shallow filled d levels, or where it more than doubles PBE's gap."]}, "notes": ["G₀W₀ from PBE, by the DFT code, on the structure that r²SCAN relaxed in the DFT code, with the screening's full dependence on frequency and without spin–orbit coupling or phonons."], "structure": {"cell": {"a": 11.044, "b": 7.638, "c": 5.625}, "sites": [["Sr", "4c", 0.0394, 0.25, 0.0378], ["Ta", "8d", 0.1426, 0.5043, 0.5354], ["O", "4c", 0.1461, 0.25, 0.4695], ["O", "4c", 0.3702, 0.25, 0.1384], ["O", "8d", 0.0242, 0.5337, 0.2819], ["O", "8d", 0.2134, 0.0489, 0.859]], "relaxed_in": "r²SCAN", "starting_structure": "a measured one from the Crystallography Open Database"}, "values": {"band_gap_by_G₀W₀_from_PBE_in_eV": 5.08, "least_direct_gap_by_G₀W₀_from_PBE_in_eV": 5.08, "excess_of_the_least_direct_gap_over_the_band_gap_by_G₀W₀_from_PBE_in_eV": 0}, "notes_on_the_results": {"notes": ["Band gap by G₀W₀: 5.08 eV, direct, at Γ. Other k-points, in another valley or along a flat band, lie so near an edge in energy that whether the gap is direct is too close to tell. Taken at face value, the valence band is 0.02 eV lower at a point near k = (0.33, 0.17, 0.08) than at Γ. Here k is in the reciprocal axes of the conventional cell.", "In PBE, G₀W₀'s two edge states lie 3.40 eV apart. With bare exact exchange in place of PBE's exchange and correlation they would lie 13.9 eV apart, so screening takes back 8.9 eV. The quasiparticles' weights Z are 0.74 at the top and 0.80 at the bottom.", "Convergence: 16 k-points, with the screening and the empty bands cut off at 100 eV, give an unconverged 4.76 eV. Extrapolating the mesh, from 8 and 16 points, changes that by 0.00 eV. Extrapolating the basis, by runs with harder PAW files and cutoffs of up to 260 eV on a coarser mesh, and by a remainder that is fitted to higher cutoffs in small cells, changes it by +0.32 eV. The numerical error is about ±0.08 eV, mostly from the basis.", "Spin–orbit coupling narrows r²SCAN's gap by 0.03 eV."], "on_the_method": {"caveats": ["The numerical error is about ±0.08 eV, mostly from the basis."], "uncertainty_of_the_calculation": {"band gap": "0.08 eV"}}}, "run_times": {"this_calculation": ["G₀W₀@PBE quasiparticle energies with their ground state, 3 runs (36 atoms): from 7.1 min (2 k-points, 2,484 bands, 165 eV screening cutoff) to 44 min (16 k-points, 1,221 bands, 100 eV screening cutoff) on 16 vCPUs, summing to 60 min.", "G₀W₀@PBE quasiparticle energies with their ground state, 2 runs (36 atoms, 2 k-points): 4.5 min (1,221 bands, 100 eV screening cutoff) and 26 min (1,359 bands, 105 eV screening cutoff) on 4 vCPUs (AMD EPYC).", "G₀W₀@PBE quasiparticle energies with their ground state (36 atoms, 2 k-points, 4,717 bands, 260 eV screening cutoff): 20 min on 60 vCPUs (AMD EPYC).", "r²SCAN single point with band energies (36 atoms, 24 k-points, bands at 2 k-points): 19 s on 4 vCPUs (AMD EPYC).", "r²SCAN+SOC single point with band energies (36 atoms, 24 k-points, with a search for the band edges over many further k-points): 36 s on 16 vCPUs (AMD EPYC).", "Together these used 39 vCPU-hours."]}}